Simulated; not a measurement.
{"formula": "K2Mn3V2O8(CO3)", "space_group": "P6_3/m", "property": "Bader charges", "method": {"name": "r²SCAN+U (U = 1.7 eV on Mn and 1 eV on V), with Bader's analysis of the density", "program": "our DFT code", "known_error": "In our tests on over 100 crystals, our DFT code's and VASP's mean charges of an element differed by 0.01 e in the median, and by about 0.3 e at most, in perchlorates, where our DFT code's match a calculation with all the electrons."}, "notes": ["Sites are numbered by element in the order of the structure's list, and are given only where an element's atoms differ by 0.05 e or more.", "A Bader charge is not an oxidation state: in a salt it's usually smaller, and in an alloy it also counts how the atoms share the space.", "Our own script averages the atoms' charges, and gives any maximum of the density on a bond between two like atoms of a non-metal or metalloid to those atoms.", "The remaining notes are on the crystal's structure and ground state.", "In our tests on oxides of divalent Mn or Ni, the gap in r²SCAN with a U was mostly too narrow, by up to 1.8 eV.", "r²SCAN+U can choose the wrong magnetic order, or give one to a crystal that really has none."], "caution": "The crystal's structure or ground state is in some doubt; see the notes after the results.", "structure": {"cell": {"a": 5.187, "c": 22.362}, "sites": [["K", "4f", "1/3", "2/3", 0.6583], ["Mn", "2a", 0, 0, 0.25], ["Mn", "4f", "1/3", "2/3", 0.004], ["V", "4e", 0, 0, 0.08], ["C", "2c", "1/3", "2/3", 0.25], ["O", "4e", 0, 0, 0.1556], ["O", "6h", 0.0667, 0.4427, 0.25], ["O", "12i", 0.0101, 0.6893, 0.5548]], "relaxed_in": "r²SCAN+U (U = 1.7 eV on Mn and 1 eV on V)", "starting_structure": "a measured one from the Crystallography Open Database"}, "values": {"mean_charges_e": {"K": 0.87, "Mn": 1.6, "V": 2.26, "C": 2.36, "O": -1.22}, "charges_of_unlike_sites_e": {"O1": -1.13, "O2": -1.33, "O3": -1.19}, "mean_basin_volumes_Å3": {"K": 18.9, "Mn": 9.9, "V": 7.6, "C": 3.5, "O": 15.3}}, "ground_state": {"method": "r²SCAN+U", "program": "our DFT code", "energy_above_hull_meV_per_atom": 0, "magnetic_order": "antiferromagnetic", "kind_of_order_is_decided_in_this_method": false}, "notes_on_the_results": {"notes": ["The basins leave out 2% of the cell, where the density is under 0.001 electrons per bohr³.", "The remaining notes are on the crystal's structure and ground state.", "The magnetic order is undecided, since the lowest states are too close to rank with confidence.", "The gap depends on the order: in r²SCAN+U and on the same k-points, another state, with a net moment of 5.0 μB per formula unit, has a gap that is 0.06 eV narrower."]}, "run_times": {"this_property": ["Our DFT code, r²SCAN+U single point with Bader charges (38 atoms, 96 k-points, spin-polarised): 57 s on 16 vCPUs (AMD EPYC)."]}}